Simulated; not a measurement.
{"formula": "Bi12TiO20", "space_group": "I23", "property": "point defect", "of": {"defect": "Ti vacancy"}, "method": {"name": "r²SCAN supercell at one k-point, searched from several starting structures in PBEsol, corrected for its size, and set against HSE06's band edges", "program": "VASP 6.6.1, with our DFT code for the band edges and the permittivity, and pydefect 0.10.1 for the correction", "known_error": "This sort of defect wasn't checked systematically, but donors' levels deeper than 0.1 eV were 0.4 eV from measured ones on average, and anion vacancies' 0.6 eV; formation energies were 0.5 eV off for Schottky and Frenkel pairs, nearly all in halides, and a like calculation of neutral oxygen vacancies was 0.8 eV off."}, "notes": ["At a charge of −2 or above, the vacancy's holes can bond the anions around it in many ways. So further starting structures brought those anions together, or moved one towards the empty site. The most promising new structures, if any, were also relaxed in r²SCAN, and count where it finds them clearly lower. A still lower one isn't ruled out.", "Each charge's spin was chosen at a k-point that splits degenerate levels, and in PBEsol unless another came close there, so a higher one may be the true one. Only the nearest neighbours are listed, so longer bonds may be left out. In such a compound of Bi and Ti, HSE06's gap may be too wide as well as too narrow, and the levels' depths err with it. The edges' error also passes into the formation energies of charged states, and of those with a shallow or localised carrier.", "The remaining notes are on the crystal's structure and ground state.", "With spin–orbit coupling a gap in r²SCAN is usually too narrow, so it needn't be nearer the real one than the gap without."], "caution": "Some of these results are doubtful; see the notes after them.", "values": {"host_band_gap_eV": 3.53, "stable_charges": [1, -4], "further_charges_may_be_stable": true, "transition_levels": [{"charges": "+1/-4", "above_valence_band_eV": 1.28, "below_conduction_band_eV": 2.25}], "formation_energy_with_fermi_level_at_valence_band_top_eV": {"+1": 2.27, "0": 3.58, "-1": 4.89, "-2": 6.76, "-4": 8.66}, "formation_energy_with_fermi_level_in_mid_gap_eV": 1.61, "growth_for_these_energies": {"favours_the_defect": "most", "chemical_potentials_from_elements_at_0_K_eV": {"Ti": -8.3}, "in_equilibrium_with": ["O₂ gas at 1000 K and 1 bar", "solid Bi₂O₃ from the Materials Project"]}, "opposite_growth": {"chemical_potentials_from_elements_at_0_K_eV": {"Ti": -5.88}, "in_equilibrium_with": ["elemental Bi", "solid Bi₄Ti₃O₁₂ from the Materials Project"], "adds_to_formation_energy_eV": 2.42}, "unpaired_electrons": {"+1": 1, "-4": 0}}, "structure": {"cell": {"a": 10.216}, "sites": [["Bi", "24f", 0.0159, 0.1769, 0.3189], ["Ti", "2a", 0, 0, 0], ["O", "8c", 0.1932, 0.1932, 0.1932], ["O", "8c", 0.3967, 0.3967, 0.3967], ["O", "24f", 0.0125, 0.3667, 0.7479]], "relaxed_in": "r²SCAN", "starting_structure": "a calculated one from the Materials Project"}, "ground_state": {"method": "r²SCAN", "program": "our DFT code", "energy_above_hull_meV_per_atom": 0, "magnetic_order": "none"}, "notes_on_the_results": {"notes": ["Charges from +2 to −4 were calculated, in a supercell of 66 atoms whose images lie 10.2 Å apart. There, at one mean-value k-point, away from Γ, VASP relaxed 34 defect structures with PBEsol, and then, with r²SCAN, the best at each charge that the defect held. A relaxation stops, often at its first step in the second functional, once it is predicted to gain under 4 meV more in the first or 8 meV in the second, and that gain is counted. One that runs out of steps may have up to 50 meV left. The size correction (after Kumagai and Oba) uses a static permittivity of 42.", "Aligned by the mean electrostatic potential, HSE06's valence-band top lies 0.49 eV below r²SCAN's, and its conduction-band bottom 0.21 eV above r²SCAN's, whose gap is 2.83 eV with the supercell's settings. These values leave out spin–orbit coupling, which narrows the ground state's gap by 0.29 eV. Unless it is said below, a deep level stays put while those edges move, so its depth changes by that edge's shift.", "The level (+1/−4) takes more than one electron at once (negative U), and there the charge 0 lies 0.03 eV higher, −1 lies 0.06 eV higher, −2 lies 0.65 eV higher and −3 lies 0.70 eV higher with its hole self-trapped (and its self-interaction taken out).", "At a charge of −4, its 4 nearest O (at first 1.83 Å away) move about 0.65 Å outwards. At a charge of +1, with one unpaired electron and 90% of the atoms' spin on three O, one O atom nearby moves 1.7 Å, into the empty site, and then has 2 O at 1.37 Å.", "At a charge of −2 it or the atoms near it can rearrange, but the best such structure that was found misses being stable by 0.65 eV where it comes nearest: its 4 nearest O (at first 1.83 Å away) move by up to 0.7 Å outwards and 0.2 Å inwards, and two O have formed a bond of 1.50 Å.", "At a charge of +1 the defect can capture an electron from the conduction-band bottom, which frees 2.22 eV. Its luminescence isn't settled, since with the atoms held the charge of 0 didn't stay on the defect, so these numbers are only for information. The atoms then move, by 12.0 amu^½ Å in mass-weighted distance, and give 2.42 eV to phonons, which is more than that, so it gives off no light. Of that relaxation, 0.19 eV is the correction for the cell's size, mostly for the ions' polarisation beyond it. The motion and its forces are only those within the cell. By the forces that set off that motion, the phonons' mean energy is 8 meV, and so the Huang–Rhys factor is 320. The two states' parabolas cross 0.00 eV up, which is the classical barrier to capture without light. Any error in HSE06's gap passes into these energies. This capture is at the level (+1/0), 1.31 eV above the valence-band top and 2.22 eV below the conduction-band bottom. That isn't among the levels above, since the state at a charge of 0 misses being stable by 0.03 eV where it comes nearest. In that state, with two unpaired electrons and 91% of the atoms' spin on two O, its 4 nearest O (at first 1.83 Å away) move by up to 0.5 Å outwards and 0.8 Å inwards, and two O have formed a bond of 1.23 Å.", "These further numbers aren't settled. A state at a charge of +2 isn't counted, since this method can't put a further, loosely held hole on the same footing as the trapped first one. If it is counted, then by r²SCAN's own states, at +2, +1, 0, −1, −2 and −4, without the trapped one, (+2/+1) lies 0.28 eV above the valence-band top.", "With the Fermi level at the valence-band top, the formation energy is 8.09 eV at a charge of −3. By these runs that charge is never stable.", "O₂ is taken as no richer than at 1000 K and 1 bar, and all else is at 0 K. With the Fermi level less than 1.36 eV below the conduction-band bottom its energy is below zero, so it would form until it had pushed the Fermi level back.", "The remaining notes are on the crystal's structure and ground state.", "The ground state's band edges weren't searched for again with spin–orbit coupling, so its gap with that may be too wide.", "Without spin–orbit coupling, a wide gap in r²SCAN of an oxide of Bi is typically within about 10% of the measured edge of absorption."]}, "run_times": {"this_property": ["Our DFT code, r²SCAN single point (33 atoms, 5×5×5 k-mesh): 18 s on 16 vCPUs (AMD EPYC).", "Our DFT code, HSE06 single point with band energies (33 atoms, 3×3×3 k-mesh, bands at 2 k-points): 2.4 min on 16 vCPUs (AMD EPYC).", "Our DFT code, r²SCAN single point with band energies (33 atoms, 32 k-points, bands at 4 k-points): 29 s on 4 vCPUs (AMD EPYC).", "Our DFT code, r²SCAN DFPT Γ-point phonons, permittivity and Born charges with their ground state (33 atoms, 3×3×3 k-mesh, further k-points of its own for the field's response): 3.2 min on 16 vCPUs (AMD EPYC).", "pydefect, finite-size charge corrections, 35 runs: 2 to 8 s each on 4 vCPUs, summing to 99 s.", "Its runs, timed or not, include those on the perfect crystal, and any on an element, but not those behind its hull of competing phases."]}}